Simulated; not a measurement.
{"formula": "Pd4Cu", "space_group": "I4/mmm", "property": "orbital make-up of the electronic states", "method": {"name": "r²SCAN, with Löwdin's projections of the states", "program": "our DFT code", "known_error": "In our tests on 61 crystals, our DFT code and VASP agreed within 0.05 eV on a centre and 1 point on a share nine times in ten, but another choice of orbitals often changes a share by 10 to 60% of itself, and typically moves a centre by 0.1 eV, or by 0.3 for an early metal's d and 0.7 for a metal's p."}, "notes": ["Our DFT code projects the states on free atoms' orbitals, made orthogonal by Löwdin's method, and our own script averages over energy, so counts and shares are approximate.", "A shell's centre is the mean energy of the middle 80% of its filled states, over all its element's atoms, and its marks are the means around their 10% and 90% points. Its count includes its share of the bonds, so a formally empty shell has one too.", "Energies are from the Fermi level, and states are counted down to −12 eV. A shell may have gaps between its marks, so its centre is a mean and needn't be a level. Weight in a distant band can pull a mark far out, and the centre too.", "Densities of states are of both spins, and are converged to about 5%, except beside narrow peaks and in dips. Those at the Fermi level are averaged over about 0.1 eV, so beside a steep edge they take in its tail.", "The rest of the states lies in shells that aren't named, such as most elements' outer s, or in no orbital, as between the atoms. Most metals' empty p shells aren't projected on, so their neighbours' counts and shares take in part of that weight."], "caution": "The crystal's structure or ground state is in some doubt; see the notes after the results.", "structure": {"cell": {"a": 2.758, "c": 18.775}, "sites": [["Pd", "4e", 0, 0, 0.1978], ["Pd", "4e", 0, 0, 0.4077], ["Cu", "2a", 0, 0, 0]], "relaxed_in": "r²SCAN", "starting_structure": "a calculated one from the Alexandria database"}, "values": {"filled_shells": {"Pd 4d": {"electrons_per_atom": 9.3, "centre_eV": -2.53, "lower_mark_eV": -4.6, "upper_mark_eV": -0.5}, "Cu 3d": {"electrons_per_atom": 9.7, "centre_eV": -2.14, "lower_mark_eV": -3.8, "upper_mark_eV": -0.8}}, "states_at_the_fermi_level_per_eV_per_atom": 1.29, "mean_states_per_eV_per_atom_in_ranges_from_the_fermi_level": {"−1.5 to 0 eV": 1.93, "−0.3 to 0 eV": 1.65, "0 to 0.3 eV": 0.89, "0 to 1.5 eV": 0.39}, "shares_at_the_fermi_level_percent": {"Pd 4d": 87, "Cu 3d": 7, "the rest": 6}, "states_at_the_fermi_level_per_eV_per_atom_of_its_element": {"Pd 4d": 1.41, "Cu 3d": 0.42}}, "ground_state": {"method": "r²SCAN", "program": "our DFT code", "energy_above_hull_meV_per_atom": 4, "magnetic_order": "ferromagnetic", "kind_of_order_is_decided_in_this_method": false}, "notes_on_the_results": {"notes": ["Within 1.5 eV of the Fermi level the density of states, per eV and atom and averaged over about 0.1 eV, is highest (2.17) at −1.25 eV. Within 1.5 eV of the Fermi level it is lowest (0.24) at +1.10 eV.", "The remaining notes are on the crystal's structure and ground state.", "The magnetic order is undecided, since the lowest states are too close to rank with confidence. DFT often gives a metal weak moments that the real one lacks, so this one's may not be real."]}, "run_times": {"this_property": ["Our DFT code, r²SCAN single point with density of states (5 atoms, 13×13×13 k-mesh, 24×24×24 k-mesh for the density of states, spin-polarised): 34 s on 16 vCPUs (AMD EPYC)."]}}